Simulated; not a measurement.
{"formula": "BaFe2CmO5", "space_group": "P4/mmm", "property": "electric field gradients and quadrupole couplings", "method": {"name": "r²SCAN+U (U = 2.5 eV on Fe)", "program": "dft", "known_error": "In our tests on 74 crystals, none a known magnet or with a U, 83 quadrupole couplings lay typically 10% from the measured ones, but small ones can be far off, and in four salts with nearly degenerate d orbitals Fe's Mössbauer splittings were mostly 1.6 to 3 times too large."}, "notes": ["The gradients are for atoms at rest. Vzz is the tensor's principal value of largest size. A coupling is the size of eQVzz/h, for the isotope's tabulated quadrupole moment Q (Stone, IAEA, INDC(NDS)-0833, 2021). A site's number counts its element's sites in the structure's order.", "Spin–orbit coupling is left out, which can move the gradients at and beside Cm. In our tests it moved some heavy elements' by next to nothing, and Bi's in Bi₂Se₃ by over half.", "The gradients are those of the magnetic state, whose order, uneven filling of the orbitals or slight distortion can give a site a gradient or an asymmetry that the structure's symmetry forbids. Where it makes a site's atoms differ, the largest is given. An NQR line leaves out the hyperfine field of that order, which would split it.", "The remaining notes are on the crystal's structure and ground state.", "Nearly all the compounds of Cm from which the hull is built are copies of like elements' compounds, so a missing competing phase is likelier than usual.", "In our tests on oxides, the gap in r²SCAN with a U missed measured ones by 0.5 eV on average, and was about as often too wide as too narrow.", "r²SCAN+U can choose the wrong magnetic order, or give one to a crystal that really has none."], "caution": "Some of these results are doubtful; see the notes after them.", "structure": {"cell": {"a": 3.969, "c": 7.553}, "sites": [["Ba", "1a", 0, 0, 0], ["Fe", "2h", 0.5, 0.5, 0.2664], ["Cm", "1b", 0, 0, 0.5], ["O", "1c", 0.5, 0.5, 0], ["O", "4i", 0, 0.5, 0.303]], "relaxed_in": "r²SCAN+U (U = 2.5 eV on Fe)", "starting_structure": "a calculated one, made by putting other elements into a structure from the Materials Project or the Crystallography Open Database, with its cell estimated from like compounds, by learned potentials and a fit to DFT's volumes"}, "values": {"sites": {"Ba": {"Vzz_1e21_V_per_m2": 7.79, "asymmetry": 0.05, "isotope": "137Ba", "quadrupole_coupling_size_MHz": 44.4, "highest_NQR_line_MHz": 22.2}, "Fe": {"Vzz_1e21_V_per_m2": -1.27, "asymmetry": 0.84}, "Cm": {"Vzz_1e21_V_per_m2": null}, "O1": {"Vzz_1e21_V_per_m2": 5.71, "asymmetry": 0.02, "Vzz_axis": "along c (towards a neighbouring Fe)", "isotope": "17O", "quadrupole_coupling_size_MHz": 3.54, "highest_NQR_line_MHz": 1.06}, "O2": {"Vzz_1e21_V_per_m2": 4.84, "asymmetry": 0.24, "Vzz_axis": "at right angles to c (towards a neighbouring Fe)", "isotope": "17O", "quadrupole_coupling_size_MHz": 3.0, "highest_NQR_line_MHz": 0.889}}}, "ground_state": {"method": "r²SCAN+U", "program": "dft", "energy_above_hull_meV_per_atom": 17, "magnetic_order": "antiferromagnetic"}, "notes_on_the_results": {"notes": ["In 10²¹ V/m², Vzz comes out as −4.69 (asymmetry 0.40) at Cm. That isn't given as a value, since the f shell may be partly filled, and this calculation can't be relied on for which of its orbitals are filled.", "By Löwdin's projections, O1's p orbital along the axis of Vzz holds 1.65 electrons, and the two across it 1.73 each on average; O2's p orbital along the axis of Vzz holds 1.65 electrons, and the two across it 1.71 each on average. These counts move charge from anions to cations, so they compare only between sites with like neighbours, and to about 0.03 electron. In our tests an imbalance of under 0.2 electron followed the gradient poorly.", "Where the asymmetry is near 1, Vzz's sign and axis say little.", "The remaining notes are on the crystal's structure and ground state.", "The crystal lies 17 meV per atom above another structure of this formula, one built by analogy with a form of BaNdFe₂O₅, in space group Pmma.", "The lowest calculated mixture of competing phases rests on the fitted energy of Fe, with which that metal's compounds are usually off by 0.1 eV for each of its atoms, and seldom by over 0.3. Alloys and other metal-rich compounds of Fe are left out in r²SCAN+U, and one of them might lower the mixture."]}, "run_times": {"this_property": ["r²SCAN+U single point with electric field gradients (18 atoms, 200 k-points, spin-polarised): 42 s on 16 vCPUs (Intel Xeon).", "r²SCAN+U single point (18 atoms, 200 k-points, spin-polarised): 19 s on 16 vCPUs (AMD EPYC).", "Together these used 16 vCPU-minutes."]}}